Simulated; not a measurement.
{"reaction": "Ga(NHtBu)3 → Ga(NHtBu)2 + NHtBu", "what": "Loss of NHtBu from tris(tert-butylamido)gallium as a radical, in the gas", "ligands": {"NHtBu": "tert-butylamido"}, "about": "Each species is calculated as one uncharged molecule in vacuum, in its lowest form found, whatever its form in a real solid, liquid or vapour. Molecules are chosen to fill series, and some have never been made.", "series": ["Loss of NHtBu from M(NHtBu)3 as a radical, in the gas", "Loss of X from GaX3 as a radical, in the gas", "Loss of NHtBu from Ga(NHtBu)Z2 as a radical, in the gas"], "method": {"program": "The DFT code, in Gaussian basis sets, with all electrons and scalar relativity (X2C).", "structures": "Shapes, conformers and spins were searched with the learned potential OrbMol-v2. The lowest few of each spin were then relaxed in PBE0-D3(BJ), which also gave the harmonic vibrations. That used x2c-TZVPPall on C and H, and the energies' basis on other atoms.", "energies": "Single points on those structures, each with a search for lower electronic states, in x2c-TZVPPall (quadruple zeta from K on) with added diffuse functions, and with no counterpoise correction. Open shells are unrestricted, and so is a singlet where that lowers it. Each species has the spin that is lowest in ωB97M-V, which is the main method. ωB97M(2) is a double hybrid.", "CCSD(T)": "On restricted Hartree–Fock orbitals, in x2c-TZVPPall, plus MP2's change on going to x2c-QZVPPall with added diffuse functions. Hf to Hg instead have cc-pwCVTZ-PP and cc-pwCVQZ-PP, with core potentials. The valence is correlated, with any shells just under it, and the rest is frozen. It isn't extrapolated to a complete basis.", "thermal_terms": "An ideal gas at 1 bar, of rigid rotors with PBE0-D3(BJ)'s unscaled harmonic vibrations. The entropy of modes under about 100 cm⁻¹ is damped by Grimme's formula. Only one conformer counts, so entropies and free energies of floppy molecules are rough. All the methods share these terms, and the spin–orbit shift.", "charges_and_bond_orders": "Intrinsic charges and spin populations come from the DFT code's own form of intrinsic atomic orbitals, and bond orders are Wiberg–Mayer indices in similar orbitals.", "spin_orbit_coupling": "Only degenerate radicals' first-order lowering is counted, from their PBE0 orbitals, or for a free atom from the DFT code's built-in PBE atom."}, "check_against_measurements": "This reaction counts as unchecked, as the check had too few cases like it. On 36 measured main-group bond enthalpies (nearly all to H, halogens or alkyls, and none of them to Ga or In), ωB97M-V is off by a mean of 10 kJ/mol (3.1%), and passes the marks that were set beforehand.", "check_of_the_search": "Of 139 random reactions that were searched again, with 2.5 times the effort and other random starts, 0 of 263 species and 2 of 32 saddles came out over 4 kJ/mol lower. The largest fall in a barrier was 41 kJ/mol (13%). The reaction enthalpies moved by a mean of 0.1 kJ/mol (0.04%). That leaves out 1 whose repeat hadn't ended.", "products_less_reactants": {"enthalpy_at_298_K_kJ_per_mol": {"ωB97M-V": 344.5, "PBE0-D3(BJ)": 326.6, "r²SCAN-D4": 311.3, "ωB97M(2)": 349.9, "CCSD(T)": 351.0}, "agreement": "The 5 values agree on its sign. They span 40 kJ/mol, or 12% of ωB97M-V's.", "its_parts_kJ_per_mol": {"ωB97M-V electronic energy": 357.0, "spin–orbit shift": 0.0, "PBE0-D3(BJ) zero-point energy": -12.9, "heating to 298 K": 0.4}, "PBE0-D3(BJ)_entropy_at_298_K_J_per_mol_K": 210, "ωB97M-V_Gibbs_energy_at_1_bar_kJ_per_mol": {"298 K": 282, "500 K": 237, "700 K": 193}, "D3(BJ)_dispersion's_part_of_PBE0's_value_kJ_per_mol": 21.3}, "the_broken_bond_in_PBE0-D3(BJ)": {"ligand": "NHtBu", "distances_Å": {"Ga–N": 1.822}, "bond_order": 0.95, "relaxed_force_constant_N_per_m": 316, "ligand's_intrinsic_charge_e": -0.31, "ligand's_Bader_charge_e": -0.55, "electronic_energy_to_part_the_unrelaxed_fragments_kJ_per_mol": 356, "their_relaxation_afterwards_kJ_per_mol": {"the rest": -7, "the ligand": -11}}, "ceilings_on_the_rate": {"method": "A rough ceiling, as no path was searched: the equilibrium constant, times the rate at which the two products would rejoin if every collision of hard spheres 5 Å across did so, and at most kT/h. A barrier to rejoining, a change of spin or the need to line up makes the real rate lower, perhaps by powers of ten. It's the forward rate alone, in the high-pressure limit, so a small molecule at a reactor's pressure can be far slower, and a surface far faster. The rates aren't checked against measurements, and an error of 10 kJ/mol changes one 8-fold at 300 °C. The methods share their entropies, whose error can be tenfold too, and isn't in the spread.", "200 °C": {"log10_of_the_rate_per_s": {"ωB97M-V": -17.2, "PBE0-D3(BJ)": -15.2, "r²SCAN-D4": -13.5, "ωB97M(2)": -17.8, "CCSD(T)": -17.9}, "spread_across_methods_in_powers_of_ten": 4.4, "in_ωB97M-V": {"set_by": "the products' parting", "ΔH_kJ_per_mol": 343, "log10_of_the_prefactor_of_exp(−ΔH/RT)_per_s": 20.7}}, "300 °C": {"log10_of_the_rate_per_s": {"ωB97M-V": -10.5, "PBE0-D3(BJ)": -8.9, "r²SCAN-D4": -7.5, "ωB97M(2)": -11.0, "CCSD(T)": -11.1}, "spread_across_methods_in_powers_of_ten": 3.6, "in_ωB97M-V": {"set_by": "the products' parting", "ΔH_kJ_per_mol": 342, "log10_of_the_prefactor_of_exp(−ΔH/RT)_per_s": 20.6}}, "400 °C": {"log10_of_the_rate_per_s": {"ωB97M-V": -5.8, "PBE0-D3(BJ)": -4.4, "r²SCAN-D4": -3.3, "ωB97M(2)": -6.3, "CCSD(T)": -6.3}, "spread_across_methods_in_powers_of_ten": 3.1, "in_ωB97M-V": {"set_by": "the products' parting", "ΔH_kJ_per_mol": 340, "log10_of_the_prefactor_of_exp(−ΔH/RT)_per_s": 20.6}}}, "species": [{"species": "Ga(NHtBu)3", "name": "tris(tert-butylamido)gallium", "formula": "C12H30GaN3", "spin": "singlet", "starts_relaxed": {"by the learned potential": 48, "by DFT, until clearly higher": 2}, "in_PBE0-D3(BJ)": {"bonds_to_the_centre": [{"ligand": "NHtBu", "count": 3, "distances_Å": {"Ga–N": 1.822}, "bond_order": 0.95, "relaxed_force_constant_N_per_m": 316, "ligand's_intrinsic_charge_e": -0.31}], "angles_degrees": {"N–Ga–N": [120]}, "centre's_charge_e": {"intrinsic": 0.92, "Bader": 1.66}, "dipole_moment_D": 0.85, "highest_filled_level_eV": -6.16, "orbital_gap_eV": 5.77, "zero_point_energy_kJ_per_mol": 1086.3, "entropy_at_298_K_J_per_mol_K": 640, "strongest_harmonic_infrared_bands_[cm⁻¹,km/mol]": [[1259, 295], [1398, 150], [3036, 157], [3122, 212], [3131, 160]], "atoms_Å": "Ga 0.000 0.000 0.000; C -0.729 -0.136 3.414; C -0.608 -1.387 2.540; C -1.605 -2.433 3.027; C 0.804 -1.956 2.646; N -0.904 -1.095 1.142; H -1.739 0.274 3.349; H -0.034 0.638 3.080; H -0.511 -0.354 4.463; H -1.414 -2.702 4.067; H -1.536 -3.336 2.418; H -2.627 -2.050 2.963; H 1.541 -1.258 2.241; H 1.066 -2.161 3.686; H 0.877 -2.884 2.077; H -1.874 -1.251 0.921; C 2.901 0.951 -1.467; C 2.419 1.687 -0.220; C 3.621 2.030 0.653; C 1.711 2.983 -0.626; N 1.538 0.811 0.544; H 3.544 1.591 -2.074; H 3.464 0.060 -1.181; H 2.060 0.629 -2.084; H 3.303 2.561 1.555; H 4.324 2.671 0.119; H 4.143 1.120 0.955; H 0.836 2.768 -1.244; H 1.368 3.520 0.261; H 2.371 3.642 -1.195; H 1.628 0.960 1.536; C -1.660 -1.945 -2.221; C -1.723 -0.427 -2.365; C -1.691 -0.064 -3.845; C -3.023 0.098 -1.750; N -0.551 0.164 -1.729; H -1.612 -2.240 -1.171; H -2.538 -2.416 -2.667; H -0.767 -2.331 -2.716; H -2.540 -0.500 -4.374; H -1.736 1.021 -3.977; H -0.772 -0.430 -4.307; H -3.902 -0.341 -2.229; H -3.068 -0.136 -0.683; H -3.079 1.184 -1.853; H -0.236 0.990 -2.211"}}, {"species": "Ga(NHtBu)2", "name": "bis(tert-butylamido)gallium", "formula": "C8H20GaN2", "spin": "doublet", "⟨S²⟩_in_ωB97M-V": 0.754, "starts_relaxed": {"by the learned potential": 32, "by DFT, until clearly higher": 2}, "in_PBE0-D3(BJ)": {"bonds_to_the_centre": [{"ligand": "NHtBu", "count": 2, "distances_Å": {"Ga–N": 1.853}, "bond_order": 1.04, "relaxed_force_constant_N_per_m": 232, "ligand's_intrinsic_charge_e": -0.27}], "angles_degrees": {"N–Ga–N": [110]}, "centre's_charge_e": {"intrinsic": 0.54, "Bader": 1.03}, "centre's_intrinsic_spin_population": 0.69, "dipole_moment_D": 0.28, "highest_filled_level_eV": -5.26, "orbital_gap_eV": 2.9, "zero_point_energy_kJ_per_mol": 721.5, "entropy_at_298_K_J_per_mol_K": 518, "strongest_harmonic_infrared_bands_[cm⁻¹,km/mol]": [[1253, 263], [1387, 62], [3033, 105], [3116, 206], [3132, 121]], "atoms_Å": "Ga 0.000 0.000 0.000; C 0.086 3.794 -1.812; C -0.195 2.897 -0.608; C 0.899 3.090 0.432; C -1.549 3.271 -0.002; N -0.175 1.512 -1.057; H -0.683 3.661 -2.578; H 1.052 3.546 -2.253; H 0.092 4.848 -1.523; H 0.721 2.454 1.305; H 1.874 2.833 0.014; H 0.930 4.126 0.775; H -1.757 2.647 0.870; H -1.574 4.319 0.309; H -2.350 3.114 -0.729; H -0.805 1.370 -1.838; C -0.828 -3.087 0.569; C 0.093 -2.898 -0.629; C -0.373 -3.795 -1.774; C 1.524 -3.276 -0.239; N 0.006 -1.513 -1.070; H -1.855 -2.827 0.306; H -0.809 -4.123 0.913; H -0.515 -2.452 1.403; H -0.337 -4.848 -1.487; H -1.395 -3.544 -2.060; H 0.268 -3.664 -2.650; H 2.203 -3.121 -1.080; H 1.594 -4.323 0.066; H 1.865 -2.651 0.590; H 0.510 -1.373 -1.938"}}, {"species": "NHtBu", "name": "tert-butylaminyl radical", "formula": "C4H10N", "smiles": "CC(C)(C)[NH]", "spin": "doublet", "⟨S²⟩_in_ωB97M-V": 0.754}], "run_times": ["search over shapes, conformers and spins, with the learned potential OrbMol-v2, 3 runs (15 to 46 atoms): 44 to 596 s each on 4 vCPUs (AMD EPYC, Intel Xeon).", "PBE0-D3(BJ) relaxations and vibrations, in the DFT code, 2 runs (31 to 46 atoms): 384 to 772 s each on 16 vCPUs (AMD EPYC).", "single points in four functionals, with PBE0's charges and bond orders, in the DFT code, 2 runs (31 to 46 atoms): 143 to 381 s each on 16 vCPUs (AMD EPYC).", "PBE0-D3(BJ) relaxations and vibrations, in the DFT code (15 atoms): 48 s on 4 vCPUs (AMD EPYC).", "single points in four functionals, with PBE0's charges and bond orders, in the DFT code (15 atoms): 65 s on 4 vCPUs (AMD EPYC).", "CCSD(T) in a triple-zeta basis, and MP2 in a quadruple-zeta one, in the DFT code, 2 runs (31 to 46 atoms): 110 to 192 s each on one H200.", "CCSD(T) in a triple-zeta basis, and MP2 in a quadruple-zeta one, in the DFT code (15 atoms): 133 s on 16 vCPUs (AMD EPYC).", "PBE0-D3(BJ) single points of the two unrelaxed fragments, in the DFT code (31 atoms): 16 s on 16 vCPUs (AMD EPYC)."]}